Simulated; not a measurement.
{"formula": "Ba8AlSn2", "space_group": "C2/m", "property": "Mössbauer parameters", "of": {"nucleus": "119Sn"}, "method": {"name": "r²SCAN", "program": "dft", "known_error": "These runs use the DFT code's usual PAW data, as the ground state did."}, "notes": ["The parameters are for atoms at rest. Velocities are for the γ ray of 23.87 keV. The splitting has the sign of eQVzz, for the excited level's tabulated quadrupole moment Q of −132 mb (Stone, IAEA, INDC(NDS)-0833, 2021).", "The hyperfine field rests on the calculated magnetic order, leaves out its orbital and dipolar parts, and isn't given as a value. At Sb in Pd₂MnSb it was 15% too large (Phys. Rev. C 13, OSTI 7362589).", "The isomer shift is against CaSnO₃ or SnO₂, from the density at the nucleus by a straight line that is fitted to the measured shifts of 27 sites. How well it ranks similar crystals hasn't been tested.", "Spin–orbit coupling is left out, which can move the gradients at and beside Sn. In our tests it moved some heavy elements' by next to nothing, and Bi's in Bi₂Se₃ by over half.", "The gradients are those of the magnetic state, whose order, uneven filling of the orbitals or slight distortion can give a site a gradient or an asymmetry that the structure's symmetry forbids."], "caution": "The crystal's structure or ground state is in some doubt; see the notes after the results.", "structure": {"cell": {"a": 21.688, "b": 5.953, "c": 8.167, "beta": 104.13}, "sites": [["Ba", "4i", 0.0932, 0, 0.4413], ["Ba", "4i", 0.1609, 0, 0.9532], ["Ba", "4i", 0.2921, 0, 0.695], ["Ba", "4i", 0.4682, 0, 0.2025], ["Al", "2a", 0, 0, 0], ["Sn", "4i", 0.3076, 0, 0.2796]], "relaxed_in": "r²SCAN", "starting_structure": "a calculated one from the Alexandria database"}, "values": {"sites": {"Sn": {"isomer_shift_mm_per_s": 1.94, "quadrupole_splitting_mm_per_s": 0.4, "Vzz_1e21_V_per_m2": -4.52, "asymmetry": 0.68, "Vzz_axis": "along b", "contact_hyperfine_field_T": null}}}, "ground_state": {"method": "r²SCAN", "program": "dft", "energy_above_hull_meV_per_atom": null, "magnetic_order": "antiferromagnetic"}, "notes_on_the_results": {"notes": ["At Sn the calculation gives a contact hyperfine field of size 4.1 T.", "By Löwdin's projections in the DFT code, Sn's valence shell holds 1.41 s and 3.22 p electrons, of which the p orbital along the axis of Vzz holds 1.09 electrons, and the two across it 1.06 each on average. These counts move charge from anions to cations, so they compare only between sites with like neighbours, and to about 0.03 electron. In our tests an imbalance of under 0.2 electron followed the gradient poorly. In a few test crystals an s electron was worth about +3.6 mm/s of shift, and a p electron −0.4.", "The remaining notes are on the crystal's structure and ground state.", "DFT often gives a metal weak moments that the real one lacks, so this one's may not be real.", "We don't give the energy above the hull, which is in doubt."]}, "run_times": {"this_property": ["r²SCAN single point with electric field gradients (22 atoms, 192 k-points, spin-polarised): 5.6 min on 16 vCPUs (Intel Xeon).", "r²SCAN single point with electric field gradients on a coarser k-mesh as a check (22 atoms, 100 k-points, spin-polarised): 1.7 min on 16 vCPUs (Intel Xeon).", "r²SCAN single point (22 atoms, 100 k-points, spin-polarised): 10 min on 16 vCPUs (AMD EPYC).", "r²SCAN single point (22 atoms, 100 k-points, spin-polarised): 9.0 min on 32 vCPUs (AMD EPYC).", "r²SCAN single point, with its SCF unconverged (22 atoms, 100 k-points, spin-polarised): 9.9 min on 16 vCPUs (AMD EPYC).", "Together these used 12 vCPU-hours."]}}